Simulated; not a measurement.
{"formula": "Mn2V3Sb(PO4)6", "space_group": "P1", "property": "effective masses", "method": {"name": "r²SCAN+U without spin–orbit coupling or phonons, as the bare bands' conductivity masses, averaged over each edge's carriers at 300 K", "program": "The DFT code and BoltzTraP2 26.3.1"}, "notes": ["A carrier's mass is the harmonic mean over directions.", "The distance to the next band is the least at one k-point, among the states within 0.1 eV of the edge.", "A density-of-states mass is that of one band with both spins which would hold as many carriers.", "The moments are held in their order, which a real crystal may have lost at 300 K. Another order, even of nearly the same energy, can halve or double a heavy mass.", "Values are capped at 50 mₑ. A heavier mass is only rough, and the interpolation's noise can make it far too light.", "These masses can depend strongly on the U, and with the same U two codes differed by a quarter in one of our tests. Real carriers in such a crystal may hop as small polarons, which are left out.", "Coordinates of k are in the reciprocal axes of the conventional cell.", "The remaining notes are on the crystal's structure and ground state.", "In our tests on oxides, the gap in r²SCAN with a U missed measured ones by 0.5 eV on average, and was about as often too wide as too narrow.", "r²SCAN+U can choose the wrong magnetic order, or give one to a crystal that really has none.", "With a U, an order of the d orbitals can distort a crystal far more than it really does."], "caution": "Some of these results are doubtful; see the notes after them.", "values": {"electron_mass_mₑ": "over 50", "electron_masses_by_direction_mₑ": {"at 2° from b": 28, "at 26° from the normal to the ab plane": "over 50", "at 9° from the normal to the bc plane": "over 50"}, "electron_density_of_states_mass_mₑ": 12, "effective_density_of_conduction_states_at_300_K_per_cm3": 1.1e+21, "conduction_bottom_at": "near k = (−0.19, 0.56, 0.31)", "distance_to_the_next_conduction_band_of_its_spin_eV": 0.12, "distance_to_the_conduction_bottom_of_the_other_spin_eV": 0.11, "hole_mass_mₑ": "over 50", "hole_masses_by_direction_mₑ": {"at 2° from c": 22, "at 13° from the normal to the ac plane": "over 50", "at 6° from the normal to the bc plane": "over 50"}, "hole_density_of_states_mass_mₑ": 12, "effective_density_of_valence_states_at_300_K_per_cm3": 1e+21, "valence_top_at": "zone-boundary point k = (0, 0, 0.5)", "distance_to_the_next_valence_band_of_its_spin_eV": 0.1, "distance_to_the_valence_top_of_the_other_spin_eV": 0.07}, "structure": {"cell": {"a": 8.571, "b": 8.586, "c": 8.588, "alpha": 60.04, "beta": 60.19, "gamma": 89.8}, "sites": [["Mn", "1a", 0, 0, 0], ["Mn", "1a", 0.483, 0.4916, 0.0143], ["V", "1a", 0.071, 0.3556, 0.2843], ["V", "1a", 0.4285, 0.1399, 0.7161], ["V", "1a", 0.5761, 0.8577, 0.2842], ["Sb", "1a", 0.9311, 0.642, 0.713], ["P", "1a", 0.2532, 0.0406, 0.2043], ["P", "1a", 0.254, 0.4547, 0.5008], ["P", "1a", 0.2571, 0.7538, 0.7874], ["P", "1a", 0.7513, 0.5392, 0.4979], ["P", "1a", 0.752, 0.9597, 0.7907], ["P", "1a", 0.7537, 0.2492, 0.2076], ["O", "1a", 0.064, 0.4869, 0.6286], ["O", "1a", 0.0671, 0.8802, 0.4269], ["O", "1a", 0.0688, 0.6922, 0.8143], ["O", "1a", 0.2295, 0.0535, 0.0336], ["O", "1a", 0.2344, 0.2609, 0.6805], ["O", "1a", 0.2341, 0.9126, 0.8235], ["O", "1a", 0.2613, 0.2303, 0.1825], ["O", "1a", 0.2616, 0.4395, 0.3259], ["O", "1a", 0.2689, 0.5877, 0.9652], ["O", "1a", 0.4244, 0.6132, 0.3891], ["O", "1a", 0.429, 0.9986, 0.187], ["O", "1a", 0.4302, 0.8172, 0.5678], ["O", "1a", 0.5678, 0.9864, 0.8176], ["O", "1a", 0.5705, 0.3806, 0.6291], ["O", "1a", 0.5739, 0.1991, 0.4154], ["O", "1a", 0.7393, 0.5602, 0.6782], ["O", "1a", 0.7387, 0.7585, 0.8225], ["O", "1a", 0.7396, 0.4179, 0.0197], ["O", "1a", 0.7637, 0.7349, 0.3272], ["O", "1a", 0.7658, 0.9351, 0.9731], ["O", "1a", 0.7717, 0.0926, 0.1679], ["O", "1a", 0.9293, 0.1105, 0.5743], ["O", "1a", 0.933, 0.5041, 0.381], ["O", "1a", 0.9357, 0.3197, 0.1752]], "relaxed_in": "r²SCAN+U (U = 1.7 eV on Mn and 1 eV on V)", "starting_structure": "a calculated one from the Materials Project"}, "ground_state": {"method": "r²SCAN+U", "program": "dft", "energy_above_hull_meV_per_atom": 15, "magnetic_order": "ferrimagnetic", "kind_of_order_is_decided_in_this_method": false}, "notes_on_the_results": {"notes": ["Electrons, whose edge lies at a point near k = (−0.19, 0.56, 0.31): 28.5 mₑ at 2° from b, 150 at 26° from the normal to the ab plane and 420 at 9° from the normal to the bc plane, with a harmonic mean of 68. Their density-of-states mass, that of one band with both spins which would hold as many carriers as all their valleys do, is 12.4 mₑ. At the edge's own wavevector, the next band of its spin lies 0.18 eV higher. Among the states within 0.1 eV of the edge, that vertical distance falls to about 0.12 eV. The other spin's edge lies about 0.11 eV higher.", "Holes, whose edge lies at the zone-boundary point k = (0, 0, 0.5): 21.8 mₑ at 2° from c, 96 at 13° from the normal to the ac plane and 560 at 6° from the normal to the bc plane, with a harmonic mean of 52. Their density-of-states mass, that of one band with both spins which would hold as many carriers as all their valleys do, is 12.0 mₑ. At the edge's own wavevector, the next band of its spin lies 0.21 eV lower. Among the states within 0.1 eV of the edge, that vertical distance falls to about 0.10 eV. The other spin's edge lies about 0.07 eV lower.", "HSE06 puts the conduction bottom at zone-boundary point k = (0.5, −0.5, 0), so the electrons' masses may differ from these.", "The gap of these bands, 1.60 eV, is well under HSE06's, 3.21, but HSE06 can overstate the gaps of such compounds, so either may be the nearer.", "The remaining notes are on the crystal's structure and ground state.", "The crystal's structure is within 0.1 Å of space group R3.", "The crystal's relaxation began in space group R3 with 36 atoms in the primitive cell, and didn't keep that symmetry.", "The magnetic order is undecided, since the lowest states are too close to rank with confidence."], "on_the_method": {"known_error": "We have no test on magnets or on bands as narrow as its electrons' and holes', whose masses depend strongly on the functional and the U, and whose real carriers often hop as small polarons."}}, "run_times": {"this_property": ["r²SCAN+U single point with band energies, 5 runs (36 atoms, 90 k-points, spin-polarised): from 76 s (bands at 1 k-point) to 6.7 min (bands at 320 k-points) on 16 vCPUs (AMD EPYC), summing to 18 min.", "BoltzTraP2, band interpolation and Boltzmann transport (36 atoms, 10 bands, 101 irreducible k-points): 4 s on 4 vCPUs (Intel Xeon).", "Together these used 4.8 vCPU-hours."]}}